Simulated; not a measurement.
{"step": "AlH(Me-amd)* → AlH* + Me-amd*", "abbreviations": {"Me-amd": "N,N'-dimethylacetamidinate, C4H9N2"}, "face": "η₂-CuAl(001)", "about": "Part of a network of reactions for the thermal atomic layer deposition of CuAl on itself. The slab was cut from the crystal at rev-vdW-DF2's lattice (a = 12.064, b = 4.085, c = 6.914 Å), and is 11.3 Å thick, with its lowest 70% of atoms held and Al and Cu outermost. That cell is monoclinic, with β = 124.9°. In rev-vdW-DF2 it had the lowest surface energy of 43 endings of 6 low-index faces that aren't polar, each in its smallest cell, at chemical potentials midway between those of the film's equilibria with its two neighbouring solids. In rev-vdW-DF2's tests of this slab with Cl, CO and an adatom, a finer k-mesh than the energies' moved an energy of adsorption by up to 0.02 eV (1.6%), a wider cell (where the site was the same) by 0.01 eV (1.1%), and more held layers by 0.05 eV (3.6%), where the percentages are of those energies' mean size. The film is taken to be this form of the crystal, though it may grow in another, or be amorphous.", "method": "Plane-wave PAW DFT in our DFT code. rev-vdW-DF2 made the structures and vibrations, from starts that learned potentials proposed, and r²SCAN+rVV10, optB88-vdW and RPBE are single points on those structures. optB88-vdW is close kin to rev-vdW-DF2, so their agreement shows little, and RPBE has no dispersion, so it binds large fragments too weakly. A star marks what is adsorbed. Each fragment is alone in its cell on a clean face, where a film that grows is crowded and rough. Energies are electronic, with no zero-point energy unless they say so. The slab is Al60Cu55, with its lowest 80 atoms held, in a cell of 1.23 nm² by 30 Å, with a dipole correction. Its k-mesh is 2×2 shifted for structures and 3×3 shifted for energies, which are extrapolated from a Gaussian smearing of 0.2 eV. Each energy had a search for lower electronic states. rev-vdW-DF2's also tested for a magnet, and the other methods have spin only where it found one. Wavenumbers are with the slab held still, so by the reduced mass the stretch of a bond to one of its atoms is too low, by up to about half where that atom is much the lighter. Reactants and products are each at their lowest found, and apart, from runs that aren't among those timed here. Atoms count as bonded within 1.22 times the sum of their covalent radii plus 0.1 Å, and hollows of different stacking aren't told apart.", "search": "The learned potential PET-MAD began 32 scans, and refined the lowest, which it also tried at 24 other places. Another learned potential climbed from 32 copies of the lowest tops. DFT tried 3 of the lowest paths, and a lower one may exist. Moves between sites and conformers are taken to be faster than the step. One calculator jumped between all these structures, which is the likely cause of any warning on its trajectory's energy.", "known_errors": ["Against 15 barriers of small molecules on Ru, Rh, Ir and NiAl, derived from measurements (three are those of functionals that match molecular beams, one of them RPBE), the mean absolute error was 0.41 eV (46% of the mean size) in rev-vdW-DF2, 0.50 (55%) in r²SCAN+rVV10, 0.35 (39%) in optB88-vdW and 0.16 (18%) in RPBE. On average rev-vdW-DF2 put the 7 from the gas 0.56 eV (77%) too low, the 5 splittings on the surface 0.29 eV (31%) too low and the 3 recombinations 0.28 eV (22%) too high. In rev-vdW-DF2, 29 differences between them of over 0.2 eV (0.87 on average) were 58% off, and 86% had the right sign. So rev-vdW-DF2 missed our pass mark (0.2 eV and 25%, with differences under 50% off and 85% right in sign). RPBE met it. Trends between faces are barely tested. No measured case had a halogen, a precursor or a large ligand, or was on Mo or a silicide.", "In all 26 whole reactions that were checked against tabulated enthalpies (of metal halides, carbonyls and RuO₄), all four methods put the way from the gaseous precursor to the film too far uphill, by a mean 1.6 to 1.9 eV a molecule (47% to 57% of the mean size). Their spread doesn't show this error, and how it's shared among the steps is unknown.", "A random 162 steps were searched again on PET-MAD alone, about three times as hard and from another seed. In rev-vdW-DF2 its top was over 0.1 eV lower (about 14% of a typical barrier) in 24, and that much higher in 11. Only 10 of the lower ones were converged saddles that lead to the products, and those were at most 0.5 eV lower.", "As a test of the program alone, VASP made r²SCAN+rVV10 single points on the same structures for 1099 steps of smaller fragments without spin. Its barriers differed from our DFT code's by a mean 0.004 eV (0.6% of their mean size), and by at most 0.03."], "outcome": "The top is a saddle that was converged on DFT's forces, with a negative curvature along its mode. DFT relaxations from its two sides gave the structures before and after it. Those could stop at 0.05 eV/Å, so either may be a shelf and no true minimum.", "top_above_the_reactants_eV": {"rev-vdW-DF2": 0.8, "r²SCAN+rVV10": 0.93, "optB88-vdW": 0.84, "RPBE": 0.71, "range": "0.22 eV, 27% of their mean size (0.13 eV without RPBE)"}, "reaction_energy_eV": {"rev-vdW-DF2": 0.13, "r²SCAN+rVV10": 0.19, "optB88-vdW": 0.17, "RPBE": -0.21, "range": "0.40 eV, 229% of their mean size (0.06 eV without RPBE)", "signs": "differ, but only by RPBE's"}, "rates": {"about": "By transition-state theory, at kT/h over the highest in free energy of the top and the two sides, with no tunnelling, diffusion or count of equivalent paths. Where two fragments meet, a constant is per site, and is to be multiplied by both coverages. The adsorbate's atoms vibrate harmonically on a rigid slab, with imaginary modes and those under 50 cm⁻¹ raised to that, which understates the entropy of what is loosely bound.", "°C": [200, 300, 400], "forward": {"rev-vdW-DF2_zero_point_change_to_the_top_eV": 0.01, "rev-vdW-DF2_prefactor_over_the_top_at_300_°C_per_s": "4.4e+13", "log10_rate_constant_per_s": {"rev-vdW-DF2": [5.0, 6.5, 7.6], "r²SCAN+rVV10": [3.6, 5.4, 6.6], "optB88-vdW": [4.5, 6.2, 7.3], "RPBE": [6.0, 7.3, 8.3], "range": [2.4, 1.9, 1.7], "range_without_RPBE": [1.4, 1.1, 1.0]}}, "backward": {"rev-vdW-DF2_zero_point_change_to_the_top_eV": -0.01, "rev-vdW-DF2_prefactor_over_the_top_at_300_°C_per_s": "2.1e+12", "log10_rate_constant_per_s": {"rev-vdW-DF2": [5.4, 6.6, 7.5], "r²SCAN+rVV10": [4.6, 6.0, 7.0], "optB88-vdW": [5.3, 6.5, 7.4], "RPBE": [2.7, 4.4, 5.6], "range": [2.7, 2.2, 1.9], "range_without_RPBE": [0.8, 0.6, 0.5]}}}, "in_rev-vdW-DF2": {"apart": {"AlH(Me-amd)*": "Al to 2 Al and 1 Cu; N to 1 Al (×2); C to 1 Al", "AlH*": "Al to 3 Al and 2 Cu; H to 1 Al", "Me-amd*": "N to 1 Al (×2)"}, "along_the_path": {"before": {"eV_against_the_top_on_the_structures_mesh": -0.11, "parting_Al1–N12_Å": 2.08, "bonded": "Al to 2 Al and 1 Cu; N to 1 Al (×2); H to 1 Al"}, "top": {"eV_against_the_top_on_the_structures_mesh": 0.0, "parting_Al1–N12_Å": 2.73, "bonded": "Al to 1 Al and 1 Cu; N to 1 Al (×2); H to 1 Al"}, "after": {"eV_against_the_top_on_the_structures_mesh": -0.11, "parting_Al1–N12_Å": 3.95, "bonded": "Al to 2 Al and 1 Cu; N to 1 Al (×2); H to 1 Al"}}, "at_the_top": {"bonds_to_the_slab_Å": {"Al1–Cu(s)": [2.44], "Al1–Al(s)": [2.74], "N6–Al(s)": [1.99], "N12–Al(s)": [1.99], "H17–Al(s)": [1.73]}, "own_bonds_Å": {"C2–N6": 1.47, "N6–C7": 1.33, "C7–C8": 1.5, "C7–N12": 1.36, "N12–C13": 1.48, "Al1–H17": 1.81}, "bader_charge_e": -0.98, "bader_charges_e": {"Al1": 0.86, "C2": 0.3, "N6": -1.37, "C7": 0.98, "C8": 0.01, "N12": -1.36, "C13": 0.29}, "work_function_eV": {"clean": 4.09, "with_it": 3.33}, "d_band_centre_of_the_bonded_atoms_when_clean_eV": -3.45, "largest_move_of_a_slab_atom_Å": 0.47, "wavenumbers_cm-1": "61i 72 84 106 123 136 160 202 211 221 231 241 260 325 356 433 505 529 579 613 814 954 993 1018 1077 1086 1103 1117 1124 1139 1280 1331 1348 1379 1403 1409 1428 1433 1441 1443 1459 1497 2901 2907 2946 2958 2972 2986 3000 3023 3066", "structure_Å": "Al1 0.00 0.00 2.17; C2 2.93 -2.81 2.72; H3 3.21 -3.88 2.77; H4 2.87 -2.40 3.74; H5 3.73 -2.29 2.18; N6 1.67 -2.59 1.99; C7 0.54 -2.93 2.61; C8 0.60 -3.60 3.95; H9 1.45 -4.29 4.00; H10 0.73 -2.86 4.76; H11 -0.32 -4.17 4.15; N12 -0.67 -2.64 2.05; C13 -1.84 -2.71 2.95; H14 -1.65 -2.20 3.90; H15 -2.16 -3.75 3.15; H16 -2.68 -2.21 2.45; H17 -1.74 -0.01 1.66; Al(s) -1.61 0.40 -0.01; Cu(s) 0.98 0.58 0.01; Al(s) 1.91 -1.80 0.18; Al(s) -1.20 -3.18 0.21"}}, "run_times": ["a search for a fragment's poses with the learned potential PET-MAD (132 atoms): 1,132 s on 16 vCPUs (AMD EPYC).", "a search for a step's saddles with the learned potential PET-MAD (132 atoms): 1,678 s on 16 vCPUs (AMD EPYC).", "rev-vdW-DF2 search for a saddle and its ends in our DFT code, with the learned potential PET-MAD choosing the steps, 2 runs (132 atoms): 765 to 922 s each on 16 vCPUs (Intel Xeon).", "rev-vdW-DF2 relaxation of a slab in our DFT code (115 atoms): 109 s on 16 vCPUs (Intel Xeon).", "rev-vdW-DF2 single point on a slab in our DFT code, with a search for lower electronic states, 3 runs (115 to 132 atoms): 36 to 901 s each on 16 vCPUs (AMD EPYC, Intel Xeon).", "r²SCAN+rVV10 single point on a slab in our DFT code, with a search for lower electronic states, 2 runs (115 to 132 atoms): 228 to 521 s each on 16 vCPUs (AMD EPYC, Intel Xeon).", "optB88-vdW single point on a slab in our DFT code, with a search for lower electronic states, 2 runs (115 to 132 atoms): 135 to 253 s each on 16 vCPUs (Intel Xeon).", "RPBE single point on a slab in our DFT code, with a search for lower electronic states, 2 runs (115 to 132 atoms): 77 to 85 s each on 16 vCPUs (AMD EPYC).", "searches for saddles and their ends with a learned potential, and not DFT (132 atoms): 23 s on one shared H100.", "rev-vdW-DF2 force constants of an adsorbate by finite differences in our DFT code, 3 runs (132 atoms): 967 to 2,286 s each on 16 vCPUs (AMD EPYC, Intel Xeon)."]}